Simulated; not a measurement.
{"formula": "ZnSeO4", "space_group": "Pmn2_1", "property": "band gap", "method": {"name": "HSE06, without phonons or spin–orbit coupling, but for the values that name the coupling", "program": "dft", "known_error": "In our tests on crystals other than halides to which it gave 4 to 6 eV, HSE06 missed 14 measured band gaps by 0.4 eV on average, nearly always too narrow, and 28 edges of absorption by as much, either way."}, "notes": ["Coordinates of k are in the reciprocal axes of the conventional cell."], "caution": "The crystal's structure or ground state is in some doubt; see the notes after the results.", "structure": {"cell": {"a": 5.964, "b": 4.912, "c": 4.795}, "sites": [["Zn", "2a", 0, 0.0685, 0], ["Se", "2a", 0, 0.6556, 0.4393], ["O", "2a", 0, 0.3417, 0.3346], ["O", "2a", 0, 0.6885, 0.7775], ["O", "4b", 0.2145, 0.8268, 0.2977]], "relaxed_in": "r²SCAN", "starting_structure": "a calculated one from the Open Quantum Materials Database"}, "values": {"band_gap_eV": 4.53, "gap_type": "indirect", "valence_top_at": "zone-boundary point k = (0, 0.5, 0)", "conduction_bottom_at": "Γ", "least_direct_gap_eV": 4.62, "least_direct_gap_at": "Γ", "band_gap_with_spin_orbit_eV": 4.53}, "ground_state": {"method": "r²SCAN", "program": "dft", "energy_above_hull_meV_per_atom": 39, "band_gap_eV": 3.22, "magnetic_order": "none"}, "notes_on_the_results": {"notes": ["Spin–orbit coupling doesn't change the gap in r²SCAN on this structure, and so is taken not to change HSE06's.", "The remaining notes are on the crystal's structure and ground state.", "The crystal lies 39 meV per atom above another structure of this formula, one from the Materials Project in space group Pnma."]}, "run_times": {"this_property": ["HSE06 single point with band energies (12 atoms, 32 k-points, bands at 1 k-point): 6 s on 16 vCPUs (AMD EPYC).", "r²SCAN+SOC single point with band energies (12 atoms, 72 k-points, with a search for the band edges over many further k-points): 34 s on 16 vCPUs (Intel Xeon).", "Together these used 11 vCPU-minutes.", "Of these, the runs added for a study of the band edges with spin–orbit coupling (methods run: r²SCAN+SOC) used 9.1 vCPU-minutes.", "A calculation may also rest on runs that weren't added for it."]}}